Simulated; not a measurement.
{"material": "amorphous SiO₂/largely crystalline HfO₂ with an oxide layer of 75% Mo and 25% Ba", "family": "dipole layers between amorphous silica and largely crystalline hafnia", "design": {"dopant": "Mo", "codopant": "Ba", "share": 25}, "added_cations_1e14_per_cm2": {"Ba": 1.81, "Mo": 5.44}, "method": "Learned potentials made this structure. NEP89 quenched the two films, and PET-MAD relaxed them, and then, with every mass set to 25 u, melted the middle of the stack at 5000 K, held it at 3200 K for 4.5 ps, cooled it to 1400 K in 9 ps and then to 100 K, and relaxed it. r²SCAN at 500 eV (PAW, Γ point, dipole correction) then relaxed it for up to 12 steps, towards 0.12 eV/Å. Atoms tagged 0 stayed where the potentials put them, and those tagged 2 moved as one body. The undoped stacks' and crystalline oxides' values were calculated beforehand in the DFT code, with the same PAW files. A threshold shift is the vacuum step of a blank, which is the same stack with a layer of HfO₂, less this stack's.", "check_against_measurements": "This method missed its check: for six elements, differences between mean shifts were 0.32 V off, where 0.25 was allowed and predicting no change gives 0.44. That supports a large change's direction, and not its size. The other quantities are unchecked. No measured shift was compared for Ba. No measured shift was compared for Mo.", "limits": "There is no silicon channel, gate metal or fixed charge, and the layer was put at the interface by hand. The potentials have no explicit long-range electrostatics. PET-MAD's energies favour large dipoles more than r²SCAN's do, so it probably exaggerates differences between layers. The slab's free faces can set its gap. The melt's height is fixed by an assumed volume for each oxide, which the added thickness mostly repeats.", "note": "This is one small glass. Its step scatters from glass to glass by 0.6 to 1.2 V, depending on the layer, so only the mean of many is a prediction. A state's shares are as the DFT code divides it among the atoms, and another division would give other shares.", "zero_of_the_shifts": "The blank only adds HfO₂ to HfO₂, which should shift nothing, yet its vacuum step lies 0.26 ± 0.05 V from that of the stack with no layer, for an unknown cause. So the zero of these shifts is unsure by about that much, and those from the blank were mostly more negative than the measured ones.", "threshold_shift_of_all_cells_V": {"mean": -0.727, "standard_error": 0.089, "cells": 125, "mean_from_the_stack_with_no_layer": -0.458}, "r2SCAN": {"vacuum_step_hafnia_less_silica_eV": -2.765, "slab_gap_eV": 1.079, "highest_filled_state_shares": {"O": 0.93, "Si": 0.04, "Hf": 0.0, "Mo": 0.0, "Ba": 0.03}, "lowest_empty_state_shares": {"O": 0.36, "Si": 0.0, "Hf": 0.05, "Mo": 0.6, "Ba": 0.0}, "threshold_shift_V": 1.337, "largest_force_left_eV_per_angstrom": 0.228, "dopants": {"Ba": {"effective_coordination_number": 3.79, "oxygen_bond_angstrom": 2.629, "share_of_its_oxygens_on_Si": 0.33, "share_of_its_oxygens_on_Hf": 0.11}, "Mo": {"effective_coordination_number": 4.05, "oxygen_bond_angstrom": 1.793, "share_of_its_oxygens_on_Si": 0.08, "share_of_its_oxygens_on_Hf": 0.52}}, "Si_O_Si_bridges": 47, "oxygens_on_one_Si": 3, "O_O_bonds": 0}, "structure_from_the_learned_potentials": {"cell_angstrom": [10.5, 10.5, 31.0], "elements": "O Si Si Si O O O Si O O O Si Si O Si O Si Si Si O Si O O Si O O O Si Si O O O O O Si O O Si O O Si O O O O Si O O Si O O O O Si O Si O O O Si Si O O Si O O O O O O O O O O O O O O O Hf O O O Hf O O O Hf O O Hf O Hf O O O O Hf O O O Hf O O Hf O O Hf Hf Hf O O O Hf O Hf O O O O O Hf Hf Hf Hf O O O Hf Hf O O Hf O O O Hf Hf Hf O Hf O O O O Mo O Mo O O Mo O O O O O O O Mo O O O O Ba O Mo Mo O O O O Ba", "tags": "0011110000011011100100011010011000111010011111001101010011111000110111101221211111121212122121112112222112212112212122121212211112221222112122211111111111111111111111111111", "positions_angstrom": [[3.377, 3.662, 6.108], [4.443, 4.417, 7.092], [7.114, 6.526, 9.295], [4.714, 3.704, 12.925], [7.52, 7.046, 12.465], [0.811, 6.284, 12.253], [4.053, 10.207, 8.556], [3.452, 9.07, 7.554], [10.32, 10.194, 5.921], [0.429, 7.787, 7.205], [9.6, 4.135, 7.419], [3.72, 0.763, 12.55], [4.759, 0.432, 9.81], [0.727, 4.237, 5.464], [4.042, 6.263, 13.814], [6.148, 4.524, 13.01], [0.678, 7.68, 11.551], [1.226, 7.245, 8.553], [0.24, 4.218, 8.538], [5.34, 0.063, 18.392], [5.361, 7.169, 7.036], [0.87, 9.965, 8.376], [9.397, 2.346, 5.431], [8.238, 8.174, 11.508], [0.774, 1.207, 10.217], [4.699, 8.564, 6.649], [8.234, 1.883, 11.043], [9.644, 3.925, 5.832], [10.428, 0.563, 9.051], [1.916, 8.711, 11.982], [9.027, 10.427, 9.56], [4.219, 6.012, 6.969], [7.773, 5.666, 8.064], [6.551, 6.678, 6.044], [1.321, 2.271, 11.28], [2.973, 7.457, 14.094], [9.95, 3.662, 9.825], [0.819, 9.331, 6.876], [3.519, 4.735, 13.472], [2.749, 7.837, 8.391], [1.814, 3.294, 6.311], [8.155, 7.555, 9.989], [3.984, 1.812, 9.748], [4.653, 2.001, 13.156], [5.006, 6.721, 12.589], [2.382, 8.846, 13.51], [6.019, 4.172, 6.699], [0.948, 5.666, 8.649], [7.786, 0.409, 10.486], [6.373, 0.535, 9.671], [9.992, 1.498, 7.798], [9.757, 8.411, 11.989], [1.41, 1.772, 5.9], [3.686, 3.345, 10.019], [2.364, 9.515, 6.425], [7.235, 5.285, 6.554], [3.462, 10.103, 13.705], [2.13, 3.454, 10.511], [0.659, 7.789, 9.943], [9.183, 3.234, 11.219], [6.381, 5.902, 12.114], [4.112, 3.984, 8.616], [5.928, 7.349, 8.564], [10.37, 1.303, 6.217], [6.426, 5.676, 10.498], [2.213, 9.845, 18.421], [1.483, 3.366, 7.909], [7.55, 9.669, 11.537], [4.418, 10.444, 11.339], [8.518, 4.428, 11.971], [4.535, 3.799, 11.293], [8.346, 4.826, 5.438], [1.908, 1.647, 21.881], [3.457, 5.46, 23.752], [10.456, 0.209, 23.749], [8.587, 6.139, 18.144], [6.956, 7.988, 23.562], [5.284, 4.278, 21.569], [1.382, 4.897, 18.149], [3.35, 8.087, 21.473], [5.199, 7.153, 21.85], [10.246, 9.162, 19.428], [6.628, 2.962, 17.029], [10.457, 3.986, 25.138], [6.86, 1.621, 19.917], [8.705, 2.693, 25.509], [8.548, 1.571, 21.856], [1.706, 1.323, 24.031], [3.79, 9.862, 20.613], [5.206, 7.945, 25.517], [3.457, 3.985, 25.134], [6.399, 7.746, 17.094], [5.208, 1.322, 24.032], [1.759, 6.807, 21.889], [6.199, 9.892, 21.115], [8.83, 9.28, 21.647], [3.455, 2.734, 23.548], [8.636, 0.232, 20.167], [5.18, 1.726, 21.891], [1.71, 5.133, 25.568], [3.456, 0.207, 23.746], [8.706, 6.578, 24.049], [1.706, 2.692, 25.502], [10.491, 6.491, 20.072], [1.846, 5.55, 20.013], [8.707, 10.389, 25.566], [10.457, 5.462, 23.756], [7.078, 8.094, 21.426], [10.456, 9.242, 25.144], [8.156, 2.847, 18.217], [7.092, 4.137, 19.679], [5.206, 2.691, 25.504], [10.449, 2.738, 23.55], [5.188, 5.472, 19.864], [5.207, 5.132, 25.567], [10.451, 8.077, 21.397], [10.448, 7.989, 23.563], [8.704, 7.946, 25.524], [9.36, 7.507, 14.734], [6.955, 2.736, 23.549], [9.72, 3.68, 19.567], [8.706, 1.326, 24.034], [6.935, 3.005, 21.485], [5.209, 6.574, 24.045], [6.958, 3.985, 25.137], [1.558, 9.302, 21.353], [6.911, 6.675, 19.956], [1.052, 7.656, 17.176], [1.938, 0.486, 20.167], [3.457, 9.241, 25.141], [6.958, 5.461, 23.754], [1.708, 10.388, 25.562], [10.336, 2.842, 21.404], [5.205, 10.388, 25.563], [1.704, 7.946, 25.516], [8.708, 5.134, 25.569], [8.694, 5.438, 20.203], [3.503, 3.055, 21.446], [6.957, 9.24, 25.143], [3.694, 1.69, 19.88], [1.707, 6.575, 24.046], [6.957, 0.208, 23.749], [3.454, 7.986, 23.56], [8.679, 6.776, 21.873], [8.682, 0.992, 18.306], [5.8, 4.744, 16.141], [9.677, 3.302, 16.896], [0.675, 9.181, 17.816], [4.828, 6.09, 15.249], [2.303, 1.465, 12.268], [5.221, 0.518, 20.041], [8.61, 10.148, 14.459], [0.998, 9.243, 14.295], [0.257, 10.302, 16.482], [1.504, 4.081, 21.352], [7.385, 5.16, 15.678], [1.796, 3.16, 16.012], [1.446, 1.98, 18.539], [9.813, 9.116, 15.07], [3.494, 4.31, 19.839], [9.017, 8.706, 16.962], [0.039, 2.793, 12.128], [3.482, 6.844, 19.867], [5.573, 1.067, 15.751], [5.026, 3.467, 15.14], [0.92, 3.289, 17.459], [7.84, 7.76, 17.971], [5.311, 5.196, 17.867], [7.671, 8.942, 19.374], [10.473, 1.054, 20.408], [8.686, 4.122, 21.8], [10.026, 5.011, 13.884]]}, "structure_after_r2SCAN": {"cell_angstrom": [10.5, 10.5, 31.0], "elements": "O Si Si Si O O O Si O O O Si Si O Si O Si Si Si O Si O O Si O O O Si Si O O O O O Si O O Si O O Si O O O O Si O O Si O O O O Si O Si O O O Si Si O O Si O O O O O O O O O O O O O O O Hf O O O Hf O O O Hf O O Hf O Hf O O O O Hf O O O Hf O O Hf O O Hf Hf Hf O O O Hf O Hf O O O O O Hf Hf Hf Hf O O O Hf Hf O O Hf O O O Hf Hf Hf O Hf O O O O Mo O Mo O O Mo O O O O O O O Mo O O O O Ba O Mo Mo O O O O Ba", "tags": "0011110000011011100100011010011000111010011111001101010011111000110111101221211111121212122121112112222112212112212122121212211112221222112122211111111111111111111111111111", "positions_angstrom": [[3.377, 3.662, 6.108], [4.443, 4.417, 7.092], [7.163, 6.563, 9.286], [4.885, 3.668, 12.76], [8.005, 6.914, 12.44], [0.908, 6.406, 12.337], [4.053, 10.207, 8.556], [3.452, 9.07, 7.554], [10.32, 10.194, 5.921], [0.429, 7.787, 7.205], [9.6, 4.135, 7.419], [3.786, 0.798, 12.58], [4.766, 0.428, 9.812], [0.727, 4.237, 5.464], [4.565, 6.203, 13.858], [6.416, 4.164, 12.918], [0.813, 7.776, 11.568], [1.226, 7.245, 8.553], [0.24, 4.218, 8.538], [6.272, 0.515, 18.635], [5.361, 7.169, 7.036], [0.87, 9.965, 8.376], [9.397, 2.346, 5.431], [8.411, 8.196, 11.495], [0.756, 1.21, 10.249], [4.699, 8.564, 6.649], [8.238, 1.922, 11.117], [9.644, 3.925, 5.832], [10.428, 0.563, 9.051], [2.121, 8.714, 11.986], [9.025, 10.472, 9.592], [4.219, 6.012, 6.969], [7.773, 5.666, 8.064], [6.551, 6.678, 6.044], [1.333, 2.258, 11.316], [3.493, 7.431, 13.963], [9.927, 3.7, 9.841], [0.819, 9.331, 6.876], [3.916, 4.702, 13.606], [2.749, 7.837, 8.391], [1.814, 3.294, 6.311], [8.18, 7.656, 9.955], [3.997, 1.816, 9.772], [4.733, 2.046, 13.125], [5.648, 6.483, 12.72], [2.722, 8.765, 13.472], [6.019, 4.172, 6.699], [0.948, 5.666, 8.649], [7.804, 0.421, 10.546], [6.388, 0.543, 9.736], [9.992, 1.498, 7.798], [9.925, 8.588, 11.94], [1.41, 1.772, 5.9], [3.67, 3.348, 9.994], [2.364, 9.515, 6.425], [7.235, 5.285, 6.554], [3.626, 10.12, 13.707], [2.129, 3.441, 10.536], [0.724, 7.787, 9.964], [9.2, 3.262, 11.232], [7.007, 5.567, 12.104], [4.112, 3.984, 8.616], [5.928, 7.349, 8.564], [10.37, 1.303, 6.217], [6.685, 5.598, 10.489], [2.889, 10.313, 18.603], [1.483, 3.366, 7.909], [7.639, 9.674, 11.614], [4.43, 10.462, 11.344], [8.543, 4.52, 11.974], [4.55, 3.894, 11.207], [8.346, 4.826, 5.438], [2.774, 2.135, 22.079], [4.321, 6.014, 23.97], [11.32, 0.763, 23.967], [9.331, 6.493, 18.339], [7.82, 8.541, 23.78], [6.138, 4.755, 21.704], [2.215, 5.371, 18.381], [4.228, 8.553, 21.666], [6.068, 7.74, 22.139], [10.991, 9.583, 19.654], [7.544, 3.202, 17.159], [11.321, 4.54, 25.356], [7.726, 2.113, 20.116], [9.569, 3.246, 25.727], [9.402, 2.069, 22.073], [2.571, 1.877, 24.25], [4.678, 10.309, 20.785], [6.07, 8.499, 25.736], [4.321, 4.539, 25.353], [7.098, 8.064, 17.382], [6.072, 1.876, 24.25], [2.622, 7.3, 22.098], [7.108, 10.425, 21.368], [9.683, 9.752, 21.899], [4.319, 3.288, 23.767], [9.481, 0.666, 20.402], [6.045, 2.219, 22.113], [2.574, 5.686, 25.787], [4.321, 0.761, 23.964], [9.571, 7.132, 24.267], [2.57, 3.246, 25.721], [11.334, 6.937, 20.294], [2.711, 6.029, 20.229], [9.571, 10.943, 25.784], [11.322, 6.016, 23.974], [7.91, 8.574, 21.637], [11.32, 9.796, 25.363], [8.977, 3.24, 18.413], [7.954, 4.582, 19.857], [6.071, 3.245, 25.722], [11.313, 3.291, 23.769], [6.046, 5.805, 19.89], [6.071, 5.685, 25.786], [11.301, 8.564, 21.588], [11.312, 8.543, 23.781], [9.568, 8.5, 25.742], [9.602, 7.7, 15.077], [7.819, 3.289, 23.768], [10.588, 4.119, 19.803], [9.57, 1.879, 24.253], [7.793, 3.491, 21.697], [6.073, 7.128, 24.264], [7.822, 4.538, 25.355], [2.424, 9.755, 21.5], [7.705, 7.111, 20.15], [1.791, 8.017, 17.529], [2.799, 0.949, 20.337], [4.321, 9.794, 25.359], [7.823, 6.014, 23.972], [2.572, 10.941, 25.781], [11.211, 3.29, 21.6], [6.07, 10.941, 25.782], [2.568, 8.5, 25.734], [9.573, 5.687, 25.788], [9.558, 5.881, 20.427], [4.349, 3.54, 21.646], [7.821, 9.794, 25.362], [4.574, 2.155, 20.086], [2.571, 7.129, 24.264], [7.822, 0.761, 23.967], [4.318, 8.539, 23.779], [9.512, 7.263, 22.07], [9.576, 1.394, 18.538], [6.352, 4.821, 16.204], [10.502, 3.754, 17.122], [1.372, 9.583, 17.994], [5.249, 6.077, 15.367], [2.334, 1.475, 12.316], [6.099, 1.002, 20.265], [9.153, 10.396, 14.72], [1.376, 9.003, 14.4], [0.994, 10.488, 16.494], [2.364, 4.571, 21.574], [7.844, 5.179, 15.426], [2.611, 3.568, 16.291], [2.269, 2.475, 18.841], [10.294, 9.25, 15.294], [4.315, 4.739, 20.01], [9.726, 9.057, 17.256], [0.048, 2.856, 12.149], [4.39, 7.267, 20.095], [6.777, 1.202, 15.816], [5.558, 3.396, 15.583], [1.738, 3.758, 17.718], [8.532, 8.094, 18.271], [6.114, 5.407, 17.969], [8.458, 9.354, 19.624], [11.329, 1.462, 20.682], [9.538, 4.608, 22.02], [10.195, 5.203, 13.971]]}, "run_times": ["melt and quench of 2 cells with the learned potential PET-MAD, 64 runs (172 atoms): 2,215 to 5,011 s each on 4 vCPUs (AMD EPYC, Intel Xeon).", "r²SCAN relaxation, 128 runs (172 atoms): 112 to 2,247 s each on 16 vCPUs (AMD EPYC, Intel Xeon).", "HSE06 single point, 4 runs (172 atoms): 556 to 752 s each on 16 vCPUs (AMD EPYC, Intel Xeon)."]}